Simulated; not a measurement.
{"formula": "Mn2Ti3S8", "space_group": "C2/m", "property": "electric field gradients and quadrupole couplings", "method": {"name": "r²SCAN", "program": "dft", "known_error": "In our tests on 74 crystals, none a known magnet or with a U, 83 quadrupole couplings lay typically 10% from the measured ones, but small ones can be far off, and in four salts with nearly degenerate d orbitals Fe's Mössbauer splittings were mostly 1.6 to 3 times too large."}, "notes": ["The gradients are for atoms at rest. Vzz is the tensor's principal value of largest size. A coupling is the size of eQVzz/h, for the isotope's tabulated quadrupole moment Q (Stone, IAEA, INDC(NDS)-0833, 2021). A site's number counts its element's sites in the structure's order.", "The gradients are those of the magnetic state, whose order, uneven filling of the orbitals or slight distortion can give a site a gradient or an asymmetry that the structure's symmetry forbids. Where it makes a site's atoms differ, the largest is given. An NQR line leaves out the hyperfine field of that order, which would split it.", "The remaining notes are on the crystal's structure and ground state.", "r²SCAN can choose the wrong magnetic order, or give one to a crystal that really has none."], "caution": "Some of these results are doubtful; see the notes after them.", "values": {"sites": {"Mn": {"Vzz_1e21_V_per_m2": 2.93, "asymmetry": 0.29, "Vzz_axis": "towards a neighbouring S", "isotope": "55Mn", "quadrupole_coupling_size_MHz": 23.4, "highest_NQR_line_MHz": 6.9}, "Ti1": {"Vzz_1e21_V_per_m2": -1.37, "asymmetry": 0.05, "isotope": "49Ti", "quadrupole_coupling_size_MHz": 8.17, "highest_NQR_line_MHz": 1.75}, "Ti2": {"Vzz_1e21_V_per_m2": 1.39, "asymmetry": 0.73, "isotope": "49Ti", "quadrupole_coupling_size_MHz": 8.31, "highest_NQR_line_MHz": 1.68}, "S1": {"Vzz_1e21_V_per_m2": -1.63, "asymmetry": 0.92, "isotope": "33S", "quadrupole_coupling_size_MHz": 2.74, "highest_NQR_line_MHz": 1.55}, "S2": {"Vzz_1e21_V_per_m2": 2.1, "asymmetry": 0.7, "isotope": "33S", "quadrupole_coupling_size_MHz": 3.52, "highest_NQR_line_MHz": 1.9}, "S3": {"Vzz_1e21_V_per_m2": -2.94, "asymmetry": 0.52, "isotope": "33S", "quadrupole_coupling_size_MHz": 4.93, "highest_NQR_line_MHz": 2.57}}}, "structure": {"cell": {"a": 11.615, "b": 7.004, "c": 6.104, "beta": 93.97}, "sites": [["Mn", "4i", 0.2757, 0, 0.9514], ["Ti", "2a", 0, 0, 0], ["Ti", "4h", 0, 0.2544, 0.5], ["S", "4i", 0.117, 0, 0.3425], ["S", "4i", 0.3835, 0, 0.631], ["S", "8j", 0.1235, 0.2396, 0.8445]], "relaxed_in": "r²SCAN", "starting_structure": "a calculated one from the Alexandria database"}, "ground_state": {"method": "r²SCAN", "program": "dft", "energy_above_hull_meV_per_atom": 39, "magnetic_order": "antiferromagnetic"}, "notes_on_the_results": {"notes": ["By Löwdin's projections, Mn's d orbitals hold 5.34 electrons, and dxy + dx²−y² − (dxz + dyz)/2 − dz² is +0.02, with z along the axis of Vzz. These counts move charge from anions to cations, so they compare only between sites with like neighbours, and to about 0.03 electron. A positive imbalance makes Vzz more positive, but uneven p orbitals, which aren't counted, often outweigh it.", "Where the asymmetry is near 1, Vzz's sign and axis say little.", "The remaining notes are on the crystal's structure and ground state.", "Calculated moments can open a gap as narrow as this crystal's in one that is really a metal, as r²SCAN's do in TaSe₂, though a real gap may also be wider."]}, "run_times": {"this_property": ["r²SCAN single point with electric field gradients (26 atoms, 180 k-points, spin-polarised): 46 s on 16 vCPUs (AMD EPYC).", "r²SCAN single point (26 atoms, 180 k-points, spin-polarised): 58 s on 16 vCPUs (AMD EPYC).", "Together these used 28 vCPU-minutes."]}}